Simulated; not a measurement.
{"formula": "Mn6ZnP4", "space_group": "P-6m2", "property": "relaxed structure and formation energy", "method": {"name": "r²SCAN", "program": "dft", "known_error": "On magnetic metals in our tests, it missed measured formation enthalpies by 0.08 eV per atom and volumes by 2% on average. Its competing phases and elements may have used any of our builds. Put on one zero, their energies agreed within 0.13 meV per atom in nine of ten, but about one magnetic run in fifty ended in another state."}, "notes": ["A learned potential took the relaxation's first steps, and DFT finished it. No distortion of lower symmetry was looked for, except any that an order of spins or orbitals brings, so the crystal may be unstable against one.", "The hull is built from a list of measured and predicted phases of these elements, in the same method. Most of those were relaxed by a learned potential and then loosely by DFT, which in a few left the potential's cell as it was.", "In our tests the cohesive energies of 22 transition metals missed by 0.4 eV per atom on average, and a compound carries its elements' errors in proportion.", "The states at the Fermi level are averaged over about 0.1 eV.", "A label such as Mn1 counts that element's sites, in the structure's order.", "Our list of phases has no other structure of this formula, so none was compared.", "r²SCAN can give a metal moments that are too large, or that the real one lacks, and can choose the wrong order.", "r²SCAN's large moments on Mn made several metals' volumes over 5% too large in our tests."], "caution": "Some of these results are doubtful; see the notes after them.", "values": {"formation_energy_eV_per_atom": -0.449, "energy_above_hull_meV_per_atom": 63, "cohesive_energy_eV_per_atom": 3.58, "band_gap_eV": 0.0, "states_at_fermi_level_per_eV_per_atom": 0.49, "unenhanced_sommerfeld_coefficient_mJ_per_K2_per_mol_of_atoms": 1.14, "density_g_per_cm3": 5.84, "volume_Å3_per_atom": 13.41, "magnetic_order": "antiferromagnetic", "kind_of_order_is_decided_in_this_method": true, "net_moment_μB_per_formula_unit": 0.0, "dimensions_of_bonding": 3, "is_polar": false, "nearest_neighbours_Å": {"Mn–P": 2.31, "Zn–P": 2.76}, "neighbours": {"Mn1": "5 P (4 at 2.45 and 1 at 2.53 Å) and 6 Mn (2 at 2.70 and 4 at 2.80 Å)", "Mn2": "4 P (2 at 2.31 and 2 at 2.38 Å), 6 Mn (4 at 2.80 and 2 at 2.89 Å) and 2 Zn at 2.95 Å [MnP₄ tetrahedron, angles 91 to 114°]", "Zn": "6 P at 2.76 Å and 6 Mn at 2.95 Å [ZnP₆ trigonal prism]", "P1": "9 Mn (6 at 2.38 and 3 at 2.53 Å)", "P2": "6 Mn (2 at 2.31 and 4 at 2.45 Å) and 2 Zn at 2.76 Å"}, "shortest_distances_of_other_pairs_Å": {"Zn–Zn": 3.41}, "lowest_mixture_of_other_formulas": [{"formula": "Mn2P", "space_group": "Pnma", "share_of_atoms": 0.727, "formation_energy_eV_per_atom": -0.553, "structure_is_by_analogy": true}, {"formula": "Zn3P2", "space_group": "P4_2/nmc", "share_of_atoms": 0.151, "formation_energy_eV_per_atom": -0.277, "structure_is_from": "the Materials Project"}, {"formula": "MnP", "space_group": "Pnma", "share_of_atoms": 0.121, "formation_energy_eV_per_atom": -0.558, "structure_is_from": "the Materials Project"}], "energy_above_that_mixture_meV_per_atom": 63}, "structure": {"cell": {"a": 7.073, "c": 3.405}, "sites": [["Mn", "3j", 0.5395, 0.4605, 0], ["Mn", "3k", 0.1971, 0.8029, 0.5], ["Zn", "1a", 0, 0, 0], ["P", "1c", "1/3", "2/3", 0], ["P", "3k", 0.8223, 0.1777, 0.5]], "relaxed_in": "r²SCAN", "before_relaxation": {"source": "a calculated one from the Alexandria database", "space_group": "P-6m2", "cell": {"a": 6.887, "c": 3.254}, "sites": [["Mn", "3j", 0.5359, 0.4641, 0], ["Mn", "3k", 0.1969, 0.8031, 0.5], ["Zn", "1a", 0, 0, 0], ["P", "1c", "1/3", "2/3", 0], ["P", "3k", 0.8161, 0.1839, 0.5]]}}, "notes_on_the_results": {"notes": ["Through its 5 P, Mn1 shares edges with 8 Mn and 2 Zn, and corners with 12 Mn (Mn–P–Mn 120 to 134°) and 4 Zn. Through its 4 P, Mn2 shares edges with 6 Mn and 2 Zn, and corners with 14 Mn (Mn–P–Mn 91 to 139°). Through its 6 P, Zn shares faces with 2 Zn, edges with 12 Mn, and corners with 12 Mn.", "The formation energy is relative to antiferromagnetic δ-Mn (lower in r²SCAN than its usual form), hcp Zn and black P (measured enthalpies usually start from red P or else from white P, which lies higher).", "The Mn₂P in the mixture lies 18 meV per atom below a measured form, which is in space group P-62m (COD 1539073).", "A non-collinear magnetic order, of which none was calculated, is likely to be lower.", "In its magnetic order, a distortion strains the crystal by up to 0.3% and shifts atoms by up to 0.05 Å, which is averaged out in the structure that is given."]}, "run_times": {"relaxation_and_ground_state": ["The learned potential PET-OMat, first guess at the structure, which DFT may not use (11 atoms): 14 s on 4 vCPUs (AMD EPYC).", "r²SCAN single point, 12 runs (11 atoms): from 13 s (112 k-points, spin-polarised) to 47 s (735 k-points, spin-polarised) on 4 vCPUs (AMD EPYC), summing to 5.2 min.", "r²SCAN single point, 33 runs (spin-polarised): from 7 s (11 atoms, 432 k-points, light settings) to 38 s (22 atoms, 300 k-points) on 16 vCPUs, summing to 10 min.", "r²SCAN relaxation, 11 runs (spin-polarised): from 15 s (11 atoms, 297 k-points, 7 steps) to 90 s (22 atoms, 144 k-points, 9 steps) on 16 vCPUs (AMD EPYC), summing to 6.2 min.", "r²SCAN single point with band energies (22 atoms, 300 k-points, bands at 236 k-points, spin-polarised): 2.4 min on 16 vCPUs (AMD EPYC).", "Together these used 5.4 vCPU-hours."]}}